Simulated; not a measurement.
{"formula": "BaF2", "space_group": "Fm-3m", "property": "the optical frequencies, with the atoms that move in each", "method": {"name": "lattice dynamics at Γ, starting from the crystal as relaxed in revPBE+D3", "program": "our DFT code", "run_in": "revPBE+D3", "as_run": ["Our DFT code calculated the vibrations at Γ by perturbation theory in revPBE+D3, for the relaxed crystal."], "in_general": "The harmonic frequencies at the zone centre of the primitive cell are calculated in the ground state's own method and magnetic order, for a metal or an insulator. They leave out the longitudinal shift, anharmonicity and the rest of the zone, so they can't show that a crystal is stable. Against 15 or more crystals' measurements, r²SCAN's and HSE06's highest frequency was typically 2 or 3% off, more if soft. Our DFT code gives the force constants, or VASP the forces on displaced atoms, from which our own scripts take them. The scripts impose the crystal's symmetry and the acoustic sum rule, and find the modes."}, "notes": ["Our DFT code calculated the vibrations at Γ by perturbation theory in revPBE+D3, for the relaxed crystal."], "values": {"lowest_optical_vibration_at_Γ_in_cm⁻¹": 163, "highest_vibration_at_Γ_without_the_longitudinal_shift_in_cm⁻¹": 231}, "structure": {"cell": {"a": 6.255}, "sites": [["Ba", "4a", 0, 0, 0], ["F", "8c", 0.25, 0.25, 0.25]], "relaxed_in": "revPBE+D3", "starting_structure": "a measured one from the Crystallography Open Database"}, "notes_on_the_results": {"notes": ["Optical vibrations at Γ in cm⁻¹, each with the element that has the largest share of its kinetic energy: 163 (×3, 78% F), 231 (×3, 100% F). In a polar crystal these are the transverse frequencies.", "Each element's frequency in cm⁻¹, if one of its atoms moved in every primitive cell, all in step, with the other atoms held, as a root mean square over sites and directions: Ba 76 and F 193. The root mean square of all the frequencies at Γ, with the three acoustic ones as zero, is 163 cm⁻¹."]}, "run_times": {"this_calculation": ["Our DFT code, revPBE+D3 DFPT Γ-point phonons with their ground state (3 atoms, 5×5×5 k-mesh): 8 s on 4 vCPUs (Intel Xeon)."]}}